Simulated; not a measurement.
{"formula": "LaPd2ZnAl", "space_group": "P4/nmm", "property": "optical response and colour of a metal", "method": {"name": "r²SCAN", "program": "dft", "known_error": "In our tests on 21 metals, its reflectance near 633 nm missed the measured one by 4 percentage points in the median, but by 19 to 28 in copper, TiN and AuAl₂, and in an earlier test by 38 in VN."}, "notes": ["The spectrum is that of independent particles, without local fields or spin–orbit coupling. The free electrons' damping isn't calculated, but taken as 0.1 eV. The transitions between bands are smeared by 0.1 eV, and their lifetimes, which would smooth peaks and dips, are left out.", "A reflectance is a flat surface's at normal incidence, and the colour is that of its mirror reflection in daylight. They and ε are means over polarisations. The film is free-standing and has that mean ε, and the sunlight is AM1.5G. The sphere is far smaller than the wavelength, and a value for a range is a mean over photon energy. The dip is the lowest clear local minimum from 390 to 750 nm, and its place is only rough.", "r²SCAN misplaces the f levels of La, so the transitions from or to them are unreliable.", "The lowest plasmon is taken as the first energy at which ε₁ rises through zero with an ε₂ under 2, or under 5 if that zero is sharp. The strongest peak of energy loss can lie far higher. Over 8 eV ε₁ often grazes zero, so the plasmon can be many eV wide, and another zero could have counted. Its energy hasn't been tested against measurement."], "values": {"unscreened_plasma_energy_of_free_electrons_eV": 4.64, "least_unscreened_plasma_energy_over_polarisations_eV": 3.57, "polarisation_of_plasmon_and_onset": "across c", "lowest_plasmon_eV": 11.71, "interband_onset_eV": null, "reflectance_percent": {"450 nm": 49, "550 nm": 63, "633 nm": 59, "650 nm": 60}, "permittivity_at_633_nm": {"ε1": -6.1, "ε2": 14}, "dip_in_reflectance": {"wavelength_nm": 420, "reflectance_percent": 37}, "interband_ε2": {"0.5 eV": 92, "0.75 eV": 56, "1 eV": 35, "1.25 eV": 22, "1.5 eV": 16, "2 eV": 14, "3 eV": 6.8, "5 eV": 5.1}, "plasmonic_quality_−ε1/ε2_at_633_nm": 0.45, "colour_CIELAB": {"L*": 82, "a*": -6, "b*": 12, "C*": 13}, "sunlight_absorbed_by_an_opaque_piece_percent": 33, "daylight_through_a_10_nm_film_percent": 34, "width_of_hyperbolic_range_eV": 0.0, "absorption_of_a_small_sphere_in_water_um2_per_um3": {"400 to 700 nm": 28, "700 to 1350 nm": 5.1}, "mean_interband_ε2_from_800_to_2500_nm": 39}, "structure": {"origin_choice": 2, "cell": {"a": 4.404, "c": 10.096}, "sites": [["La", "2c", 0.25, 0.25, 0.2515], ["Pd", "2a", 0.75, 0.25, 0], ["Pd", "2c", 0.25, 0.25, 0.6327], ["Zn", "2b", 0.75, 0.25, 0.5], ["Al", "2c", 0.25, 0.25, 0.8814]], "relaxed_in": "r²SCAN", "starting_structure": "a calculated one, made by putting other elements into a structure from the Materials Project or the Crystallography Open Database and relaxing it with the learned potential PET-OMat"}, "ground_state": {"method": "r²SCAN", "program": "dft", "energy_above_hull_meV_per_atom": 12, "magnetic_order": "none"}, "notes_on_the_results": {"notes": ["The free electrons' plasma energy is 4.64 eV (5.1 across c and 3.6 along c). The plasmon is given for light polarised across c, where the crystal conducts best. That polarisation's ε₁ first rises through zero at 6.91 eV, but with an ε₂ of 3.1 that is too damped to count as a plasmon. With such a loss a zero counts only if its width is under a fifth of its energy, and this one's width is 1.87 eV. The lowest zero that is sharp, or has little loss, is the plasmon at 11.71 eV.", "Up to 8 eV, the mean ε₂ of the transitions between bands has a local peak of 9.4 at 3.3 eV. For light polarised across c, the ε₂ of the transitions between bands is already over 1 at 0.3 eV, the lowest energy that is looked at, so no onset is given. A clear window, in which it stays under 1 just above the plasmon, is looked for only where the plasmon lies under 5 eV.", "Between 0.5 and 5 eV, a small sphere of it in water absorbs with its most prominent peak at 2.84 eV, where its cross-section for each volume is 47 μm² per μm³ and ε is −3.1 + 5.9i for the polarisation that absorbs most. By 5 eV that cross-section has risen further, to 81. The sphere's plasmon needs ε₁ near −3.5 and a small ε₂.", "From 6.92 eV to 7.45 eV, ε₁ is negative for one polarisation and positive for another, and that is the widest of several such stretches. But to count as hyperbolic it has to be larger in size than ε₂ in both, and no such range is 0.05 eV wide. Within that stretch it comes nearest at 7.10 eV, where ε is 0.34 + 3.5i across c and −0.30 + 3.2i along c."]}, "run_times": {"this_property": ["r²SCAN single point with independent-particle optics (10 atoms, 294 k-points, 147-point k-mesh for the optics, 167 bands, k·p interpolation between the k-points): 99 s on 4 vCPUs (AMD EPYC)."]}}